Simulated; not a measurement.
{"formula": "Ag8Au2Zn3", "space_group": "P-1", "property": "Mössbauer parameters", "of": {"nucleus": "197Au"}, "method": {"name": "r²SCAN", "program": "dft", "known_error": "Those of linear gold(I) were 11 to 38% too small, and those of square-planar gold(III) up to 1.9 mm/s off, most of all where the measured one is near zero."}, "notes": ["Spin–orbit coupling is left out, which can move the gradients at and beside Au. In our tests it moved some heavy elements' by next to nothing, and Bi's in Bi₂Se₃ by over half."], "values": {"sites": {"Au": {"isomer_shift_mm_per_s": null, "quadrupole_splitting_mm_per_s": 0.93, "Vzz_1e21_V_per_m2": 8.18, "asymmetry": 0.67, "Vzz_axis": "at 72° to its shortest bond (to Ag)"}}}, "structure": {"cell": {"a": 4.853, "b": 7.415, "c": 7.504, "alpha": 61.32, "beta": 78.46, "gamma": 73.48}, "sites": [["Ag", "2i", 0.0027, 0.5784, 0.1364], ["Ag", "2i", 0.0016, 0.859, 0.7157], ["Ag", "2i", 0.4933, 0.127, 0.7899], ["Ag", "2i", 0.4982, 0.5851, 0.6448], ["Au", "2i", 0.0082, 0.7184, 0.4243], ["Zn", "1a", 0, 0, 0], ["Zn", "2i", 0.4937, 0.2933, 0.0663]], "relaxed_in": "r²SCAN", "starting_structure": "a calculated one from the Alexandria database"}, "ground_state": {"method": "r²SCAN", "program": "dft", "energy_above_hull_meV_per_atom": 95, "magnetic_order": "none"}, "notes_on_the_results": {"notes": ["The parameters are for atoms at rest. Velocities are for the γ ray of 77.3 keV. The splitting has the sign of eQVzz, for the ground level's tabulated quadrupole moment Q of +547 mb (Stone, IAEA, INDC(NDS)-0833, 2021).", "At Au the isomer shift comes out as +1.75 mm/s.", "At Au, a coarser mesh of k-points changes the quadrupole splitting by 0.05 mm/s.", "By Löwdin's projections in the DFT code, Au's d orbitals hold 9.80 electrons, and dxy + dx²−y² − (dxz + dyz)/2 − dz² is −0.02, with z along the axis of Vzz. These counts move charge from anions to cations, so they compare only between sites with like neighbours, and to about 0.03 electron. A positive imbalance makes Vzz more positive, but uneven p orbitals, which aren't counted, often outweigh it.", "The isomer shift is against a source in Pt, from the density at the nucleus by a straight line that is fitted to the measured shifts of 12 sites. It misses those by nearly a fifth of their range, so the shift isn't given as a value."]}, "run_times": {"this_property": ["r²SCAN single point with electric field gradients (13 atoms, 936 k-points): 79 s on 16 vCPUs (Intel Xeon).", "r²SCAN single point with electric field gradients on a coarser k-mesh as a check (13 atoms, 420 k-points): 62 s on 16 vCPUs (Intel Xeon).", "r²SCAN single point (13 atoms, 420 k-points): 92 s on 16 vCPUs (Intel Xeon).", "Together these used 62 vCPU-minutes."]}}